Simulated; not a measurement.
{"title": "C₂H₅* + H* → C₂H₆(g), at two top atoms that face each other across a trough (In–C₂H₅ and Sb–H) on InSb(110)", "sort": "recombinative desorption", "process": "epitaxy on InSb from the vapour, or its doping, pretreatment or contamination", "equation": "C₂H₅* + H* → C₂H₆(g)", "surface": "InSb(110): unreconstructed, and the face of cleavage rather than the usual one of growth. It is clean but for the reacting site. The site is two top atoms that face each other across a trough (In and Sb), of which the first bears C₂H₅ and the second H. In the equation, * marks a group on the surface.", "series": [{"series": "recombinative desorption, as the crystal changes (reaction: C₂H₅* + H* → C₂H₆(g); face: (110); cover of the other sites: none; site: two top atoms that face each other across a trough)", "what_changes": "the crystal", "here": "InSb, at two top atoms that face each other across a trough (In–C₂H₅ and Sb–H)"}, {"series": "recombinative desorption, as the reaction changes (crystal: InSb; face: (110); cover of the other sites: none; site: two top atoms that face each other across a trough)", "what_changes": "the reaction", "here": "C₂H₅* + H* → C₂H₆(g), at two top atoms that face each other across a trough (In–C₂H₅ and Sb–H)"}, {"series": "recombinative desorption, as the site changes (reaction: C₂H₅* + H* → C₂H₆(g); crystal: InSb; face: (110); cover of the other sites: none)", "what_changes": "the site", "here": "at two top atoms that face each other across a trough (In–C₂H₅ and Sb–H)"}], "method": {"slab": "The slab has 5 atomic layers, and was built at the bulk's r²SCAN+rVV10 lattice constants. Its lowest layer is held, as is the underside's ending of H. The top's reconstruction and cover were chosen, and weren't tested against others. For this record DFT relaxed all but the 24 held atoms of the slab's 80 (In₃₀Sb₃₀C₂H₁₈), in a periodic cell of 13.83 by 13.04 Å at 90° (1.80 nm²) that is 27.5 Å high.", "dft": "Plane-wave PAW DFT in our DFT code, with a cutoff of 510 eV (around which the plane waves fade out), a 2×2 mesh of k-points shifted from Γ by 0.5 and 0.5 of a step, Gaussian smearing of 0.02 eV and a dipole correction. Each gas is one molecule in a box, at the same cutoff. Structures were converged on r²SCAN+rVV10's own forces, to 0.03 eV/Å unless a doubt says otherwise, by our optimiser, in which a learned potential only chooses the next point. Each energy is then a single point with a search for lower electronic states, magnetic ones included. The values in HSE06-D3(BJ), rev-vdW-DF2, RPBE and ωB97M-V are such single points on r²SCAN+rVV10's structures, and not those methods' own minima or saddles. RPBE has no dispersion term, so can put a state that dispersion binds, as it does a large adsorbed molecule, far too high.", "search": "Paths were searched with the potential PET-MAD (PET-MAD-S 1.6, learned from r²SCAN without spin), with D3(BJ) added. From 1 choice of reacting atoms it relaxed 108 poses with the bonds half made, tried to climb from 14 of them to saddles, and drove the bonds from 10 other starts, and found 10 paths, repeats included. One of the lowest paths was then tried in DFT. Each saddle has a negative curvature in DFT, and was followed down on both sides. A lower path, or another reaction altogether, may exist.", "zero_point_terms": "They are harmonic, from the vibrations of 16 atoms at and around the reacting bonds, with all the others held. Each is for r²SCAN+rVV10's own states, and needn't suit a method whose value is between others.", "warnings": "The optimiser's points go through the program's interface for dynamics, which can warn of a trajectory's energy whenever the search jumps to an unrelated structure. A real change of electronic state at a given structure shows against its single point, and is then listed as a doubt."}, "known_errors": ["This sort of step missed our check against measurements. Against 6 measured barriers to the desorption of H₂ from Si, Ge and diamond, and of HCl and HBr from Ge, with zero-point terms added and the lowest of our mechanisms for each, r²SCAN+rVV10 was off by 0.33 eV on average (15% of their mean size), and too high in 4. On the same structures the error was 0.34 eV (15%) in HSE06-D3(BJ), 0.43 eV (19%) in rev-vdW-DF2, 0.49 eV (21%) in RPBE. Of 8 differences over 0.3 eV between those cases, r²SCAN+rVV10 had the right sign in 8, and was off by 0.63 eV (39%) on average. Most of the references rest on desorption peaks with an assumed prefactor, and are uncertain by about 15%. The largest misses, on diamond, are each for one mechanism. ", "In 94 random steps of this kind, a second search with two to four times the tries found a path more than 0.1 eV lower, or one with no barrier, in 6, where barriers averaged 1.0 eV. Six slower ones hadn't ended, and neither search can find a mechanism that wasn't among its routes.", "On our structures, mostly of non-metals, VASP's single points repeated 133 of r²SCAN+rVV10's barriers to 0.008 eV on average (1% of their mean size), and 159 reaction energies to 0.012 eV (1%). A finer k-mesh moved such values by under 0.01 eV on average (under 1%), and by 0.17 eV at most.", "Energies are electronic ones, extrapolated to no smearing, with no zero-point, thermal or entropy terms and no spin–orbit coupling. They hold for this slab and coverage, and the slab's size wasn't varied for this case."], "reacting_bonds": {"site_and_mechanism": "the two groups join and leave", "bonds_to_form": ["C74–H73"], "bonds_to_break": ["In8–C74", "Sb10–H73"]}, "outcome": "One saddle was found on the path.", "values": [{"quantity": "barrier", "definition": "The energy of the saddle less that of the surface before the step.", "eV": {"r²SCAN+rVV10": 0.77, "HSE06-D3(BJ)": 0.86, "rev-vdW-DF2": 0.74, "RPBE": 0.87, "ωB97M-V": 1.17}, "agreement": "The slab's 4 methods with dispersion span 0.43 eV, or 56% of r²SCAN+rVV10's value.", "zero_point_term_to_add_eV": {"r²SCAN+rVV10": -0.05}}, {"quantity": "reverse barrier", "definition": "The energy of the saddle less that of the path's end.", "eV": {"r²SCAN+rVV10": 2.08, "HSE06-D3(BJ)": 2.18, "rev-vdW-DF2": 2.0, "RPBE": 2.2, "ωB97M-V": 2.49}, "agreement": "The slab's 4 methods with dispersion span 0.49 eV, or 24% of r²SCAN+rVV10's value.", "zero_point_term_to_add_eV": {"r²SCAN+rVV10": -0.18}}, {"quantity": "reaction energy", "definition": "The energy of the products apart less that of the surface before the step. It's negative where the step releases energy. The surface after is the lowest of 2 relaxed forms.", "eV": {"r²SCAN+rVV10": -1.05, "HSE06-D3(BJ)": -0.99, "rev-vdW-DF2": -1.06, "RPBE": -1.48, "ωB97M-V": -1.0}, "agreement": "The slab's 4 methods with dispersion agree on the sign, and span 0.07 eV, or 7% of r²SCAN+rVV10's value. RPBE, without dispersion, has the same sign as r²SCAN+rVV10.", "zero_point_term_to_add_eV": {"r²SCAN+rVV10": 0.11}}, {"quantity": "reaction energy before anything leaves", "definition": "The energy of the path's end less that of the surface before the step.", "eV": {"r²SCAN+rVV10": -1.32, "HSE06-D3(BJ)": -1.32, "rev-vdW-DF2": -1.27, "RPBE": -1.33, "ωB97M-V": -1.31}, "agreement": "The slab's 4 methods with dispersion agree on the sign, and span 0.05 eV, or 4% of r²SCAN+rVV10's value. RPBE, without dispersion, has the same sign as r²SCAN+rVV10.", "zero_point_term_to_add_eV": {"r²SCAN+rVV10": 0.13}}, {"quantity": "desorption energy of what leaves", "definition": "The energy of the products apart less that of the path's end. It includes the surface's relaxation afterwards, and no barrier to it was searched for.", "eV": {"r²SCAN+rVV10": 0.26, "HSE06-D3(BJ)": 0.33, "rev-vdW-DF2": 0.21, "RPBE": -0.15, "ωB97M-V": 0.31}, "agreement": "The slab's 4 methods with dispersion agree on the sign, and span 0.12 eV, or 46% of r²SCAN+rVV10's value. RPBE, without dispersion, has the opposite sign to r²SCAN+rVV10.", "zero_point_term_to_add_eV": {"r²SCAN+rVV10": -0.02}}], "rate_constants": {"about": "log₁₀ of rates in s⁻¹ over one saddle at one site, by harmonic transition-state theory. Each takes its method's energies, and r²SCAN+rVV10's quantum vibrations of the atoms that the zero-point terms cover, with those under 50 cm⁻¹ raised to that. The spread is that of the methods with dispersion. It isn't the whole error, since tunnelling, other paths, anharmonic motion and the other atoms' entropy are left out. None is given where a barrier is too low for the theory, or from a molecule that the method binds by under 3kT. They haven't been checked against measurements, and aren't rates of growth or etching.", "tables": [{"of": "From the surface before the step over the saddle.", "rates": [{"celsius": 300, "log10_per_second": {"r²SCAN+rVV10": 5.8, "HSE06-D3(BJ)": 5.1, "rev-vdW-DF2": 6.1, "RPBE": 4.9, "ωB97M-V": 2.3}, "spread_in_decades": 3.8}, {"celsius": 400, "log10_per_second": {"r²SCAN+rVV10": 6.8, "HSE06-D3(BJ)": 6.1, "rev-vdW-DF2": 7.0, "RPBE": 6.0, "ωB97M-V": 3.8}, "spread_in_decades": 3.2}, {"celsius": 500, "log10_per_second": {"r²SCAN+rVV10": 7.5, "HSE06-D3(BJ)": 6.9, "rev-vdW-DF2": 7.7, "RPBE": 6.8, "ωB97M-V": 4.9}, "spread_in_decades": 2.8}]}, {"of": "Backwards from the path's end over the saddle. The molecule can desorb instead, so this doesn't rank gases by how readily they react.", "rates": [{"celsius": 300, "log10_per_second": {"r²SCAN+rVV10": -5.3, "HSE06-D3(BJ)": -6.1, "rev-vdW-DF2": -4.6, "RPBE": null, "ωB97M-V": -8.8}, "spread_in_decades": 4.2}, {"celsius": 400, "log10_per_second": {"r²SCAN+rVV10": -2.8, "HSE06-D3(BJ)": -3.5, "rev-vdW-DF2": -2.2, "RPBE": null, "ωB97M-V": -5.8}, "spread_in_decades": 3.6}, {"celsius": 500, "log10_per_second": {"r²SCAN+rVV10": -0.9, "HSE06-D3(BJ)": -1.5, "rev-vdW-DF2": null, "RPBE": null, "ωB97M-V": -3.5}}]}]}, "states": {"about": "All of these are r²SCAN+rVV10's, unless a key names another method. An atom's number is its place in the cell, and a bonded neighbour is any atom within about 1.3 times the sum of the covalent radii, which at a saddle can be a mere contact. Energies count from the surface before the step, with any arriving gas far away. An imaginary wavenumber is from DFT's curvature along a direction that the optimiser's model gave, so its size is a lower limit. A slab's gap and edges are those of the whole thin slab at its k-points, surface states and underside included, so they aren't the material's own. Those points omit Γ, so they can overstate even the slab's gap, and serve only to compare states. Where a molecule has no bound empty level, its LUMO is a state of its box. The dipole is the whole cell's, and is positive where its positive end is on top.", "in_order": [{"state": "the surface before the step", "is": "a minimum", "energy_eV": 0.0, "lengths_Å": {"C74–H73": 3.61, "In8–C74": 2.2, "Sb10–H73": 1.7}, "bonded_neighbours_Å": {"In8": "C74 2.20, Sb20 2.87, Sb5 2.87, Sb4 2.87", "Sb10": "H73 1.70, In1 2.86, In2 2.86, In22 2.88", "H73": "Sb10 1.70", "C74": "H79 1.09, H80 1.09, C75 1.52, In8 2.20"}, "bader_charges_e": {"In8": 0.71, "Sb10": -0.12, "H73": -0.27, "C74": -0.3}, "gap_eV": {"r²SCAN+rVV10": 1.41, "HSE06-D3(BJ)": 1.74}, "band_edges_from_the_vacuum_eV": {"r²SCAN+rVV10": {"highest_filled": -4.99, "lowest_empty": -3.57}, "HSE06-D3(BJ)": {"highest_filled": -5.13, "lowest_empty": -3.4}}, "dipole_e_Å": 0.26}, {"state": "the path's start", "is": "a minimum", "energy_eV": 0.0, "lengths_Å": {"C74–H73": 3.61, "In8–C74": 2.2, "Sb10–H73": 1.7}}, {"state": "the saddle", "is": "a saddle", "energy_eV": 0.77, "lengths_Å": {"C74–H73": 1.66, "In8–C74": 2.4, "Sb10–H73": 1.9}, "angles_deg": {"In8–C74–H73": 139, "Sb10–H73–C74": 162}, "imaginary_wavenumber_per_cm": 1015, "bonded_neighbours_Å": {"In8": "C74 2.40, Sb20 2.85, Sb4 2.86, Sb5 2.87", "Sb10": "H73 1.90, In2 2.82, In1 2.87, In22 2.88", "H73": "Sb10 1.90", "C74": "H79 1.09, H80 1.09, C75 1.51, In8 2.40"}, "bader_charges_e": {"In8": 0.63, "Sb10": -0.34, "H73": -0.01, "C74": -0.35}, "gap_eV": {"r²SCAN+rVV10": 1.4, "HSE06-D3(BJ)": 1.71}, "dipole_e_Å": 0.38}, {"state": "the path's end", "is": "a minimum", "energy_eV": -1.32, "lengths_Å": {"C74–H73": 1.09, "In8–C74": 3.27, "Sb10–H73": 3.8}, "bonded_neighbours_Å": {"In8": "Sb20 2.79, Sb5 2.81, Sb4 2.81", "Sb10": "In1 2.81, In2 2.81, In22 2.85", "H73": "C74 1.09", "C74": "H73 1.09, H79 1.10, H80 1.10, C75 1.52"}, "bader_charges_e": {"In8": 0.51, "Sb10": -0.42, "H73": 0.0, "C74": 0.02}, "gap_eV": {"r²SCAN+rVV10": 1.45, "HSE06-D3(BJ)": 1.76}, "dipole_e_Å": 0.35}, {"state": "the surface after the step", "is": "a minimum", "bonded_neighbours_Å": {"In8": "Sb20 2.80, Sb5 2.81, Sb4 2.81", "Sb10": "In2 2.81, In1 2.81, In22 2.84"}, "bader_charges_e": {"In8": 0.47, "Sb10": -0.42}, "gap_eV": {"r²SCAN+rVV10": 1.44, "HSE06-D3(BJ)": 1.75}, "band_edges_from_the_vacuum_eV": {"r²SCAN+rVV10": {"highest_filled": -5.04, "lowest_empty": -3.59}, "HSE06-D3(BJ)": {"highest_filled": -5.16, "lowest_empty": -3.41}}, "dipole_e_Å": 0.25}, {"state": "the leaving gas", "is": "a molecule of C₂H₆", "lengths_Å": {"C74–H73": 1.09}, "bonded_neighbours_Å": {"H73": "C74 1.09", "C74": "H80 1.09, H73 1.09, H79 1.09, C75 1.52"}, "bader_charges_e": {"H73": -0.02, "C74": 0.06}, "homo_lumo_gap_eV": {"r²SCAN+rVV10": 8.38, "HSE06-D3(BJ)": 8.79}}]}, "structures": {"about": "Positions in Å of the reacting groups and the atoms that hold them, with the vacuum along +z. The slab is periodic in its plane, so two bonded atoms may be printed a cell apart. The minima and saddles are r²SCAN+rVV10's.", "the path's start": "In1 -0.30 12.61 16.05; In2 4.90 12.62 16.07; Sb4 2.35 4.52 16.99; Sb5 6.87 4.52 16.97; In8 4.61 6.28 16.77; Sb10 2.31 11.47 16.38; Sb20 4.64 7.92 14.42; In22 2.37 9.56 14.22; H73 2.31 10.42 17.72; C74 4.56 7.69 18.46; C75 4.74 7.00 19.80; H76 4.70 7.71 20.63; H77 3.96 6.25 19.98; H78 5.70 6.49 19.86; H79 5.34 8.44 18.28; H80 3.60 8.21 18.39", "the saddle": "In1 -0.14 12.46 16.11; In2 4.79 12.51 16.06; Sb4 2.29 4.50 16.97; Sb5 6.83 4.66 17.02; In8 4.50 6.28 16.57; Sb10 2.37 11.22 16.69; Sb20 4.61 7.97 14.27; In22 2.37 9.68 14.26; H73 2.98 9.63 17.54; C74 3.74 8.18 17.82; C75 3.65 8.01 19.31; H76 3.15 8.86 19.80; H77 3.09 7.11 19.58; H78 4.64 7.92 19.75; H79 4.53 8.80 17.39; H80 2.85 8.01 17.21", "the path's end": "In1 0.00 12.44 16.10; In2 4.61 12.44 16.10; Sb4 2.30 4.55 16.93; Sb5 6.92 4.56 16.93; In8 4.61 5.95 16.12; Sb10 2.30 11.07 16.92; Sb20 4.61 8.07 14.29; In22 2.31 9.71 14.42; H73 4.63 8.97 19.07; C74 4.59 7.93 18.73; C75 4.44 6.95 19.88; H76 3.53 7.14 20.44; H77 4.40 5.92 19.52; H78 5.28 7.02 20.56; H79 5.51 7.76 18.16; H80 3.73 7.88 18.04"}, "run_times": ["relaxations with the learned potential PET-MAD and D3(BJ) (80 atoms): 29 s on 8 vCPUs (AMD EPYC).", "search for the step's paths with the learned potential PET-MAD and D3(BJ) (80 atoms): 1,280 s on 16 vCPUs (AMD EPYC).", "r²SCAN+rVV10 relaxation in our DFT code, with the learned potential PET-MAD choosing the steps, 3 runs (72 to 80 atoms): 122 to 289 s each on 16 vCPUs (AMD EPYC, Intel Xeon).", "r²SCAN+rVV10 single point in our DFT code, with a search for lower electronic states, 7 runs (72 to 80 atoms): 142 to 465 s each on 16 vCPUs (AMD EPYC, AMD EPYC 9755, Intel Xeon).", "r²SCAN+rVV10 search for saddles and their ends in our DFT code, with the learned potential PET-MAD choosing the steps (80 atoms): 708 s on 16 vCPUs (AMD EPYC).", "r²SCAN+rVV10 relaxation of a molecule in our DFT code, with the learned potential PET-MAD choosing the steps (8 atoms): 23 s on 8 vCPUs (AMD EPYC).", "r²SCAN+rVV10 single point of a molecule in our DFT code, with a search for lower electronic states (8 atoms): 57 s on 8 vCPUs (Intel Xeon).", "rev-vdW-DF2 single point of a molecule in our DFT code, with a search for lower electronic states (8 atoms): 42 s on 8 vCPUs (Intel Xeon).", "RPBE single point of a molecule in our DFT code, with a search for lower electronic states (8 atoms): 19 s on 8 vCPUs (Intel Xeon).", "HSE06-D3(BJ) single point of a molecule in our DFT code, with a search for lower electronic states (8 atoms): 46 s on 8 vCPUs (Intel Xeon).", "ωB97M-V single point of a molecule in our DFT code, with a search for lower electronic states (8 atoms): 117 s on 8 vCPUs (Intel Xeon).", "rev-vdW-DF2 single point in our DFT code, with a search for lower electronic states (80 atoms): 115 s on 16 vCPUs (AMD EPYC).", "RPBE single point in our DFT code, with a search for lower electronic states (80 atoms): 389 s on 16 vCPUs (Intel Xeon).", "HSE06-D3(BJ) single point in our DFT code, with a search for lower electronic states (80 atoms): 39 s on one H100.", "ωB97M-V single point in our DFT code, with a search for lower electronic states (80 atoms): 95 s on one H100.", "rev-vdW-DF2 single points on 3 structures in our DFT code, with a search for lower electronic states (80 atoms): 927 s on 16 vCPUs (Intel Xeon).", "RPBE single points on 3 structures in our DFT code, with a search for lower electronic states (80 atoms): 251 s on 16 vCPUs (AMD EPYC).", "HSE06-D3(BJ) single points on 3 structures in our DFT code, with a search for lower electronic states (80 atoms): 82 s on one H100.", "ωB97M-V single points on 3 structures in our DFT code, with a search for lower electronic states (80 atoms): 277 s on one H100.", "r²SCAN+rVV10 force constants by finite differences in our DFT code, 4 runs (72 to 80 atoms): 1,746 to 3,778 s each on 16 vCPUs (AMD EPYC, Intel Xeon, Intel Xeon Platinum 8488C).", "r²SCAN+rVV10 force constants by finite differences in our DFT code (8 atoms): 326 s on 8 vCPUs (Intel Xeon)."]}